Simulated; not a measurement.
{"formula": "La2RhIr3Si4", "space_group": "P-4m2", "property": "electric field gradients and quadrupole couplings", "method": {"name": "r²SCAN", "program": "dft", "known_error": "These runs use's own PAW data, which differ from the ground state's."}, "notes": ["The gradients are for atoms at rest. Vzz is the tensor's principal value of largest size. A coupling is the size of eQVzz/h, for the isotope's tabulated quadrupole moment Q (Stone, IAEA, INDC(NDS)-0833, 2021). A site's number counts its element's sites in the structure's order.", "Spin–orbit coupling is left out, which can move the gradients at and beside Ir. In our tests it moved some heavy elements' by next to nothing, and Bi's in Bi₂Se₃ by over half."], "caution": "Some of these results are doubtful; see the notes after them.", "structure": {"cell": {"a": 4.124, "c": 10.381}, "sites": [["La", "2g", 0, 0.5, 0.2504], ["Rh", "1a", 0, 0, 0], ["Ir", "1b", 0.5, 0.5, 0], ["Ir", "1c", 0.5, 0.5, 0.5], ["Ir", "1d", 0, 0, 0.5], ["Si", "2g", 0, 0.5, 0.6204], ["Si", "2g", 0, 0.5, 0.8803]], "relaxed_in": "r²SCAN", "starting_structure": "a guess, made by putting other elements into another crystal's structure, and relaxing or resizing it with learned potentials"}, "values": {"sites": {"La": {"Vzz_1e21_V_per_m2": -7.03, "asymmetry": 0.14, "isotope": "139La", "quadrupole_coupling_size_MHz": 35.0, "highest_NQR_line_MHz": 7.49}, "Rh": {"Vzz_1e21_V_per_m2": -4.37, "asymmetry": 0.0}, "Ir1": {"Vzz_1e21_V_per_m2": -7.99, "asymmetry": 0.0, "Vzz_axis": "along c", "isotope": "191Ir", "quadrupole_coupling_size_MHz": 158, "highest_NQR_line_MHz": 78.9}, "Ir2": {"Vzz_1e21_V_per_m2": -7.26, "asymmetry": 0.0, "Vzz_axis": "along c", "isotope": "191Ir", "quadrupole_coupling_size_MHz": 143, "highest_NQR_line_MHz": 71.7}, "Ir3": {"Vzz_1e21_V_per_m2": -6.9, "asymmetry": 0.0, "Vzz_axis": "along c", "isotope": "191Ir", "quadrupole_coupling_size_MHz": 136, "highest_NQR_line_MHz": 68.0}, "Si1": {"Vzz_1e21_V_per_m2": 1.87, "asymmetry": 0.0}, "Si2": {"Vzz_1e21_V_per_m2": 2.04, "asymmetry": 0.29}}}, "ground_state": {"method": "r²SCAN", "program": "dft", "energy_above_hull_meV_per_atom": 0, "magnetic_order": "none"}, "notes_on_the_results": {"notes": ["By Löwdin's projections in the DFT code, Ir1's d orbitals hold 8.05 electrons, and dxy + dx²−y² − (dxz + dyz)/2 − dz² is −0.12, with z along the axis of Vzz; Ir2's d orbitals hold 8.05 electrons, and dxy + dx²−y² − (dxz + dyz)/2 − dz² is −0.15, with z along the axis of Vzz; Ir3's d orbitals hold 8.05 electrons, and dxy + dx²−y² − (dxz + dyz)/2 − dz² is −0.15, with z along the axis of Vzz. These counts move charge from anions to cations, so they compare only between sites with like neighbours, and to about 0.03 electron. A positive imbalance makes Vzz more positive, but uneven p orbitals, which aren't counted, often outweigh it.", "The gradient at Ir1, Ir2 and Ir3 is less sure than the known error says.", "At La, Rh, Si1 and Si2, a coarser mesh of k-points may change the gradient by up to a quarter, or by 0.04 × 10²¹ V/m² where it is small."]}, "run_times": {"this_property": ["r²SCAN single point with electric field gradients (10 atoms, 2,250 k-points): 4.2 min on 4 vCPUs (Intel Xeon).", "r²SCAN single point with electric field gradients on a coarser k-mesh as a check (10 atoms, 1,024 k-points): 37 s on 4 vCPUs (Intel Xeon).", "r²SCAN single point (10 atoms, 486 k-points): 41 s on 4 vCPUs (AMD EPYC).", "Together these used 22 vCPU-minutes."]}}